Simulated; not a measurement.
{"formula": "SrRhIrSn2", "space_group": "P4/nmm", "property": "electric field gradients and quadrupole couplings", "method": {"name": "r²SCAN", "program": "dft", "known_error": "These runs use's own PAW data, which differ from the ground state's."}, "notes": ["The gradients are for atoms at rest. Vzz is the tensor's principal value of largest size. A coupling is the size of eQVzz/h, for the isotope's tabulated quadrupole moment Q (Stone, IAEA, INDC(NDS)-0833, 2021). A site's number counts its element's sites in the structure's order.", "Spin–orbit coupling is left out, which can move the gradients at and beside Ir and Sn. In our tests it moved some heavy elements' by next to nothing, and Bi's in Bi₂Se₃ by over half."], "caution": "Some of these results are doubtful; see the notes after them.", "values": {"sites": {"Sr": {"Vzz_1e21_V_per_m2": 1.13, "asymmetry": 0.0, "isotope": "87Sr", "quadrupole_coupling_size_MHz": 8.3, "highest_NQR_line_MHz": 1.38}, "Rh": {"Vzz_1e21_V_per_m2": -3.24, "asymmetry": 0.0}, "Ir": {"Vzz_1e21_V_per_m2": 5.77, "asymmetry": 0.0, "Vzz_axis": "along c", "isotope": "191Ir", "quadrupole_coupling_size_MHz": 114, "highest_NQR_line_MHz": 56.9}, "Sn1": {"Vzz_1e21_V_per_m2": -10.2, "asymmetry": 0.0}, "Sn2": {"Vzz_1e21_V_per_m2": -6.76, "asymmetry": 0.0}}}, "structure": {"origin_choice": 2, "cell": {"a": 4.502, "c": 10.92}, "sites": [["Sr", "2c", 0.25, 0.25, 0.2428], ["Rh", "2c", 0.25, 0.25, 0.6291], ["Ir", "2a", 0.75, 0.25, 0], ["Sn", "2b", 0.75, 0.25, 0.5], ["Sn", "2c", 0.25, 0.25, 0.8719]], "relaxed_in": "r²SCAN", "starting_structure": "a calculated one from the Open Quantum Materials Database"}, "ground_state": {"method": "r²SCAN", "program": "dft", "energy_above_hull_meV_per_atom": 30, "magnetic_order": "none"}, "notes_on_the_results": {"notes": ["By Löwdin's projections in the DFT code, Ir's d orbitals hold 8.20 electrons, and dxy + dx²−y² − (dxz + dyz)/2 − dz² is −0.22, with z along the axis of Vzz. These counts move charge from anions to cations, so they compare only between sites with like neighbours, and to about 0.03 electron. A positive imbalance makes Vzz more positive, but uneven p orbitals, which aren't counted, often outweigh it.", "The gradient at Ir is less sure than the known error says.", "At Sr, Rh, Sn1 and Sn2, a coarser mesh of k-points may change the gradient by up to a quarter, or by 0.04 × 10²¹ V/m² where it is small.", "The remaining notes are on the crystal's structure and ground state.", "The crystal lies 30 meV per atom above another structure of this formula, one from OQMD in space group P4/nmm too but with its atoms arranged differently."]}, "run_times": {"this_property": ["r²SCAN single point with electric field gradients (10 atoms, 1,690 k-points): 52 s on 4 vCPUs (Intel Xeon).", "r²SCAN single point with electric field gradients on a coarser k-mesh as a check (10 atoms, 784 k-points): 70 s on 4 vCPUs (Intel Xeon).", "r²SCAN single point (10 atoms, 384 k-points): 14 s on 4 vCPUs (AMD EPYC).", "Together these used 9.1 vCPU-minutes."]}}